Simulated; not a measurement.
{"formula": "MgNi2Sn", "space_group": "Fm-3m", "property": "phonon-limited electrical resistivity", "method": {"name": "Harmonic phonons and their coupling to the electrons by linear response in r²SCAN, without spin–orbit coupling, and then the Boltzmann equation, whose result our own script scales to the converged plasma energy", "program": "dft", "known_error": "In our tests it gave 0.35 to 1.6 times the measured resistivities of 37 compounds, and typically 0.85 times."}, "notes": ["The mesh of phonons stands for a supercell 13 Å wide. The electrons' smearing of 0.4 eV, with which the phonons were calculated, can hide a weak charge-density wave. For the sums over the Fermi surface, the phonons and their coupling were interpolated onto a much denser mesh.", "The wire is a square one along an edge of the cubic cell, whose walls scatter every electron diffusely. Wires in other directions may differ: in our two tests on cubic metals, they gave up to 7% more in NiAl, and about twice as much in ReO₃.", "In our tests on 20 superconductors, λ in r²SCAN was typically 1.5 times the value inferred from experiment."], "caution": "Some of these results are doubtful; see the notes after them.", "values": {"resistivity_300K_microohm_cm": 8.5, "resistivity_rise_300K_percent_per_K": 0.35, "resistivity_77K_microohm_cm": 1.6, "resistivity_of_8nm_wire_along_best_of_three_axes_300K_microohm_cm": 21, "current_weighted_mean_free_path_300K_nm": 13, "drude_lifetime_300K_fs": 13, "electronic_thermal_conductivity_by_wiedemann_franz_300K_W_per_m_K": 86, "plasma_energy_eV": 6.5, "root_mean_square_fermi_speed_1e6_m_per_s": 0.7, "states_of_both_spins_at_fermi_level_per_eV_per_atom": 0.47, "electron_phonon_coupling_lambda": 0.33, "transport_electron_phonon_coupling": 0.37, "phonon_energy_below_which_half_of_the_transport_coupling_lies_meV": 13, "phonon_energy_below_which_half_of_the_resistivity_at_77K_lies_meV": 12}, "structure": {"cell": {"a": 6.11}, "sites": [["Mg", "4a", 0, 0, 0], ["Ni", "8c", 0.25, 0.25, 0.25], ["Sn", "4b", 0.5, 0.5, 0.5]], "relaxed_in": "r²SCAN", "starting_structure": "a measured one from the Crystallography Open Database"}, "ground_state": {"method": "r²SCAN", "program": "dft", "energy_above_hull_meV_per_atom": 14, "magnetic_order": "none"}, "notes_on_the_results": {"notes": ["In μΩ cm, the resistivity is 1207 times the transport coupling, λ_tr, over the square of the plasma energy in eV, times 0.97 for how fully 300 K excites the phonons, and times 0.84 for the rest: the current favours the states that scatter least, and the bands change within kT of the Fermi level. The rise with temperature and the value at 77 K are by Ziman's formula, which at 77 K lay 10 to 80% above the full Boltzmann equation in our tests.", "The mean free path isn't scaled to the converged plasma energy, and its convergence with the mesh for the Fermi surface wasn't checked. With an eighth of the points on the mesh for the Fermi surface, the resistivity comes out within 1%, and the wire's differs by under 1%. The full mesh's density of states is within 3% of the converged one. The phonons' own mesh wasn't refined. The phonons were calculated directly at none of the wavevectors that would double the primitive cell, so an instability there could be missed."]}, "run_times": {"this_property": ["r²SCAN single point (4 atoms, 6×6×6 k-mesh): 4 s on 4 vCPUs (AMD EPYC).", "r²SCAN relaxation, 2 runs (4 atoms, 2 steps): 6 s (9×9×9 k-mesh) and 9 s (15×15×15 k-mesh) on 4 vCPUs (AMD EPYC).", "r²SCAN DFPT electron–phonon coupling with its ground state, Boltzmann resistivity and Eliashberg equations (4 atoms, 9×9×9 k-mesh, 3×3×3 q-mesh, 22×22×22 fine k- and q-mesh): 5.3 min on 16 vCPUs (AMD EPYC).", "Together these used 87 vCPU-minutes."]}}